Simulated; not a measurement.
{"formula": "RhPd2AuIn4", "space_group": "R-3m", "property": "optical response and colour of a metal", "method": {"name": "r²SCAN", "program": "dft", "known_error": "In our tests on 21 metals, its reflectance near 633 nm missed the measured one by 4 percentage points in the median, but by 19 to 28 in copper, TiN and AuAl₂, and in an earlier test by 38 in VN."}, "notes": ["The spectrum is that of independent particles, without local fields or spin–orbit coupling. The free electrons' damping isn't calculated, but taken as 0.1 eV. The transitions between bands are smeared by 0.1 eV, and their lifetimes, which would smooth peaks and dips, are left out.", "A reflectance is a flat surface's at normal incidence, and the colour is that of its mirror reflection in daylight. They and ε are means over polarisations. The film is free-standing and has that mean ε, and the sunlight is AM1.5G. The sphere is far smaller than the wavelength, and a value for a range is a mean over photon energy.", "The lowest plasmon is taken as the first energy at which ε₁ rises through zero with an ε₂ under 2, or under 5 if that zero is sharp. The strongest peak of energy loss can lie far higher. Over 8 eV ε₁ often grazes zero, so the plasmon can be many eV wide, and another zero could have counted. Its energy hasn't been tested against measurement."], "values": {"unscreened_plasma_energy_of_free_electrons_eV": 6.55, "least_unscreened_plasma_energy_over_polarisations_eV": 5.86, "polarisation_of_plasmon_and_onset": "across c", "lowest_plasmon_eV": 11.26, "interband_onset_eV": null, "reflectance_percent": {"450 nm": 47, "550 nm": 49, "633 nm": 57, "650 nm": 59}, "permittivity_at_633_nm": {"ε1": -5.8, "ε2": 12}, "interband_ε2": {"0.5 eV": 38, "0.75 eV": 16, "1 eV": 19, "1.25 eV": 17, "1.5 eV": 13, "2 eV": 11, "3 eV": 10, "5 eV": 8.0}, "plasmonic_quality_−ε1/ε2_at_633_nm": 0.49, "colour_CIELAB": {"L*": 76, "a*": 5, "b*": 4, "C*": 7}, "sunlight_absorbed_by_an_opaque_piece_percent": 35, "daylight_through_a_10_nm_film_percent": 37, "width_of_hyperbolic_range_eV": 0.0, "absorption_of_a_small_sphere_in_water_um2_per_um3": {"400 to 700 nm": 23, "700 to 1350 nm": 5.7}, "mean_interband_ε2_from_800_to_2500_nm": 18}, "structure": {"cell": {"a": 4.622, "c": 23.036}, "sites": [["Rh", "3a", 0, 0, 0], ["Pd", "6c", 0, 0, 0.2514], ["Au", "3b", 0, 0, 0.5], ["In", "6c", 0, 0, 0.1213], ["In", "6c", 0, 0, 0.3715]], "relaxed_in": "r²SCAN", "starting_structure": "a calculated one from the Alexandria database"}, "ground_state": {"method": "r²SCAN", "program": "dft", "energy_above_hull_meV_per_atom": 58, "magnetic_order": "none"}, "notes_on_the_results": {"notes": ["The free electrons' plasma energy is 6.55 eV (6.9 across c and 5.9 along c). The plasmon is given for light polarised across c, where the crystal conducts best. That polarisation's ε₁ first rises through zero at 3.47 eV, but with an ε₂ of 8.7 that is too damped to count as a plasmon. The lowest zero that is sharp, or has little loss, is the plasmon at 11.26 eV.", "For light polarised across c, the ε₂ of the transitions between bands is already over 1 at 0.3 eV, the lowest energy that is looked at, so no onset is given. A clear window, in which it stays under 1 just above the plasmon, is looked for only where the plasmon lies under 5 eV.", "The absorption of a small sphere of it in water has no strong, clear peak between 0.5 and 5 eV, but rises to 57 μm² per μm³ by 5 eV. The sphere's plasmon needs ε₁ near −3.5 and a small ε₂.", "From 3.99 eV to 4.16 eV, ε₁ is negative for one polarisation and positive for another. But to count as hyperbolic it has to be larger in size than ε₂ in both, and no such range is 0.05 eV wide. Within that stretch it comes nearest at 4.08 eV, where ε is −0.38 + 9.1i across c and 0.71 + 9.1i along c."]}, "run_times": {"this_property": ["r²SCAN single point with independent-particle optics (8 atoms, 500 k-points, 122 bands, k·p interpolation between the k-points): 1.9 min on 4 vCPUs (Intel Xeon)."]}}